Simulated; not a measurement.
{"material": "amorphous SiO₂/largely crystalline HfO₂ with an oxide layer of 50% Ti and 50% U", "family": "dipole layers between amorphous silica and largely crystalline hafnia", "design": {"dopant": "U", "codopant": "Ti", "share": 50}, "added_cations_1e14_per_cm2": {"Ti": 3.63, "U": 3.63}, "method": "Learned potentials made this structure. NEP89 quenched the two films, and PET-MAD relaxed them, and then, with every mass set to 25 u, melted the middle of the stack at 5000 K, held it at 3200 K for 4.5 ps, cooled it to 1400 K in 9 ps and then to 100 K, and relaxed it. r²SCAN at 500 eV (PAW, Γ point, dipole correction) then relaxed it for up to 12 steps, towards 0.12 eV/Å. Atoms tagged 0 stayed where the potentials put them, and those tagged 2 moved as one body. The undoped stacks' and crystalline oxides' values were calculated beforehand in the DFT code, with the same PAW files. A threshold shift is the vacuum step of a blank, which is the same stack with a layer of HfO₂, less this stack's.", "check_against_measurements": "This method missed its check: for six elements, differences between mean shifts were 0.32 V off, where 0.25 was allowed and predicting no change gives 0.44. That supports a large change's direction, and not its size. The other quantities are unchecked. Measured with Ti alone, in other stacks: about +0.25 V for 1 nm of its oxide (Maeng et al., Applied Physics Letters 96, 082905, 2010). No measured shift was compared for U.", "limits": "There is no silicon channel, gate metal or fixed charge, and the layer was put at the interface by hand. The potentials have no explicit long-range electrostatics. PET-MAD's energies favour large dipoles more than r²SCAN's do, so it probably exaggerates differences between layers. The slab's free faces can set its gap. The melt's height is fixed by an assumed volume for each oxide, which the added thickness mostly repeats.", "note": "This is one small glass. Its step scatters from glass to glass by 0.6 to 1.2 V, depending on the layer, so only the mean of many is a prediction. A state's shares are as the DFT code divides it among the atoms, and another division would give other shares.", "zero_of_the_shifts": "The blank only adds HfO₂ to HfO₂, which should shift nothing, yet its vacuum step lies 0.26 ± 0.05 V from that of the stack with no layer, for an unknown cause. So the zero of these shifts is unsure by about that much, and those from the blank were mostly more negative than the measured ones. This layer's mean shift is negative from the blank and positive from the stack with no layer, so the calculation doesn't show which way it moves a threshold.", "threshold_shift_of_all_cells_V": {"mean": -0.193, "standard_error": 0.068, "cells": 116, "mean_from_the_stack_with_no_layer": 0.072}, "left_out_of_the_mean_because": "the gap was under 0.2 eV", "r2SCAN": {"vacuum_step_hafnia_less_silica_eV": -2.545, "slab_gap_eV": 0.035, "highest_filled_state_shares": {"O": 0.94, "Si": 0.06, "Hf": 0.0, "U": 0.01, "Ti": 0.0}, "lowest_empty_state_shares": {"O": 0.11, "Si": 0.0, "Hf": 0.01, "U": 0.87, "Ti": 0.01}, "threshold_shift_V": 1.49, "largest_force_left_eV_per_angstrom": 0.101, "dopants": {"Ti": {"effective_coordination_number": 4.09, "oxygen_bond_angstrom": 1.849, "share_of_its_oxygens_on_Si": 0.21, "share_of_its_oxygens_on_Hf": 0.5}, "U": {"effective_coordination_number": 4.26, "oxygen_bond_angstrom": 2.018, "share_of_its_oxygens_on_Si": 0.12, "share_of_its_oxygens_on_Hf": 0.59}}, "Si_O_Si_bridges": 43, "oxygens_on_one_Si": 10, "O_O_bonds": 0}, "structure_from_the_learned_potentials": {"cell_angstrom": [10.5, 10.5, 30.0], "elements": "O Si O O O Si Si Si Si O O Si O O Si O O Si O O O Si O O O O O Si Si Si O O O O O Si O Si O Si O O O Si Si O O O Si Si O O Si O Si O O O O O O Si O O Si O O O O O O Si Hf O O Hf O Hf O Hf O O Hf O Hf O O O O O Hf Hf Hf O O Hf O O O Hf O Hf O Hf O O O O Hf Hf Hf Hf O Hf O O O Hf O O O O O Hf O Hf O O O O Hf O O O O Hf O O O O O Hf O O O O O O O O O U O O Ti O O O U O O O Ti O O Ti U U O O O Ti", "tags": "0001011010000111101011011110001101000101110000011001111010000110010101112222112111222211111122212211222211112211122221122121221111122111212222111111111111111111111111111111", "positions_angstrom": [[9.705, 2.914, 5.345], [5.353, 4.503, 6.756], [2.316, 9.972, 5.87], [6.153, 3.7, 10.635], [0.91, 6.389, 7.685], [9.373, 6.097, 12.807], [5.975, 0.012, 11.583], [0.956, 6.766, 6.086], [1.444, 7.138, 11.603], [6.154, 0.969, 7.951], [7.594, 1.298, 5.783], [10.492, 2.656, 8.495], [0.578, 3.699, 7.4], [5.98, 8.753, 8.641], [4.876, 2.718, 10.911], [1.65, 7.384, 10.018], [1.459, 10.294, 10.667], [9.18, 1.547, 6.121], [5.054, 10.224, 10.325], [6.654, 5.392, 6.376], [1.097, 3.77, 11.77], [1.277, 9.626, 19.864], [1.204, 1.643, 8.873], [7.021, 3.952, 17.22], [6.584, 4.015, 13.373], [5.494, 1.594, 12.017], [9.636, 2.209, 12.257], [7.882, 5.614, 7.382], [3.874, 9.891, 6.406], [2.011, 6.292, 8.871], [10.388, 6.723, 11.717], [6.358, 6.349, 9.983], [5.508, 2.968, 6.239], [2.479, 5.946, 12.017], [10.183, 0.298, 5.772], [0.75, 9.684, 6.335], [4.953, 0.424, 5.703], [6.989, 7.731, 9.236], [9.308, 1.839, 7.72], [2.408, 4.529, 11.223], [9.604, 0.062, 9.656], [3.688, 3.604, 11.543], [0.666, 5.363, 5.263], [6.073, 1.426, 6.386], [3.725, 6.947, 6.568], [9.153, 5.271, 6.537], [5.13, 4.514, 8.377], [2.209, 4.861, 9.634], [10.043, 3.526, 11.416], [10.303, 4.247, 6.078], [4.221, 5.457, 6.111], [9.897, 3.364, 9.826], [0.689, 0.132, 9.275], [9.781, 9.548, 12.0], [6.325, 4.817, 9.457], [3.804, 10.355, 7.97], [1.121, 0.379, 13.346], [2.442, 7.147, 5.632], [4.506, 8.368, 6.331], [0.769, 9.697, 7.968], [0.193, 8.203, 5.869], [8.735, 9.791, 10.768], [7.528, 0.325, 11.188], [7.91, 7.113, 8.032], [4.909, 0.551, 8.92], [1.687, 8.468, 12.478], [7.689, 4.542, 8.603], [4.38, 1.971, 9.585], [3.37, 6.848, 8.165], [8.057, 6.991, 13.098], [9.021, 4.644, 12.062], [0.887, 9.838, 12.127], [0.891, 6.511, 24.298], [0.883, 2.509, 22.73], [0.891, 5.034, 22.914], [4.389, 1.257, 24.311], [5.807, 9.174, 21.084], [4.394, 0.234, 20.555], [2.641, 5.361, 24.731], [1.054, 2.388, 20.555], [6.384, 1.695, 15.01], [7.792, 4.718, 19.663], [6.139, 3.921, 23.204], [6.141, 0.109, 24.737], [0.888, 1.254, 24.31], [7.887, 10.288, 22.916], [5.004, 9.987, 18.845], [4.436, 3.065, 18.291], [5.716, 1.678, 20.235], [6.035, 7.596, 18.93], [5.73, 2.472, 16.789], [4.392, 3.41, 20.278], [7.89, 6.51, 24.301], [4.386, 7.758, 22.723], [0.889, 10.289, 22.909], [9.135, 4.369, 18.044], [2.638, 2.551, 24.685], [7.884, 2.511, 22.725], [9.242, 0.701, 16.047], [9.781, 7.62, 18.226], [6.142, 7.8, 24.678], [7.888, 1.259, 24.309], [4.39, 10.286, 22.922], [2.639, 3.919, 23.209], [8.252, 6.345, 17.683], [0.362, 0.435, 20.324], [3.028, 1.69, 20.355], [9.69, 3.255, 21.055], [6.139, 9.172, 23.206], [9.638, 9.175, 23.195], [6.244, 5.709, 18.059], [10.285, 0.834, 17.88], [7.13, 8.988, 15.192], [4.39, 6.505, 24.306], [2.633, 7.803, 24.676], [9.632, 2.555, 24.687], [7.885, 7.76, 22.716], [0.968, 6.216, 20.813], [2.836, 6.738, 20.772], [9.64, 5.366, 24.728], [4.388, 5.034, 22.915], [4.85, 5.347, 19.51], [9.64, 7.806, 24.666], [4.734, 7.169, 20.602], [4.386, 2.507, 22.726], [2.638, 9.172, 23.201], [5.921, 9.358, 12.689], [10.245, 5.884, 14.147], [9.708, 6.118, 21.735], [8.365, 8.011, 19.94], [7.965, 6.325, 20.96], [9.64, 0.111, 24.726], [6.14, 5.359, 24.729], [2.375, 4.028, 21.004], [2.184, 4.632, 17.244], [7.781, 2.602, 20.475], [2.635, 0.109, 24.73], [7.916, 0.449, 20.083], [7.889, 5.038, 22.913], [0.892, 7.76, 22.712], [6.136, 2.552, 24.68], [9.637, 3.923, 23.21], [6.187, 3.742, 21.198], [0.361, 7.211, 16.624], [3.702, 1.46, 16.453], [1.006, 1.377, 16.324], [6.128, 6.357, 21.614], [0.962, 2.507, 18.571], [2.635, 9.524, 20.824], [1.274, 9.944, 18.274], [8.984, 9.501, 17.976], [7.019, 9.512, 19.133], [8.047, 8.406, 10.331], [6.742, 0.676, 17.258], [4.32, 5.636, 15.165], [0.556, 8.132, 19.927], [1.539, 3.131, 14.669], [5.0, 6.263, 16.682], [0.101, 1.841, 14.451], [8.851, 2.4, 18.612], [10.286, 4.451, 16.479], [9.028, 3.08, 14.643], [6.625, 7.967, 13.735], [2.571, 5.961, 15.032], [10.429, 5.703, 19.119], [7.516, 0.224, 15.635], [7.487, 2.48, 13.29], [2.622, 2.931, 16.814], [8.24, 0.773, 13.737], [5.36, 6.773, 14.07], [4.497, 3.804, 15.645], [0.782, 5.774, 15.639]]}, "structure_after_r2SCAN": {"cell_angstrom": [10.5, 10.5, 30.0], "elements": "O Si O O O Si Si Si Si O O Si O O Si O O Si O O O Si O O O O O Si Si Si O O O O O Si O Si O Si O O O Si Si O O O Si Si O O Si O Si O O O O O O Si O O Si O O O O O O Si Hf O O Hf O Hf O Hf O O Hf O Hf O O O O O Hf Hf Hf O O Hf O O O Hf O Hf O Hf O O O O Hf Hf Hf Hf O Hf O O O Hf O O O O O Hf O Hf O O O O Hf O O O O Hf O O O O O Hf O O O O O O O O O U O O Ti O O O U O O O Ti O O Ti U U O O O Ti", "tags": "0001011010000111101011011110001101000101110000011001111010000110010101112222112111222211111122212211222211112211122221122121221111122111212222111111111111111111111111111111", "positions_angstrom": [[9.705, 2.914, 5.345], [5.353, 4.503, 6.756], [2.316, 9.972, 5.87], [6.16, 3.697, 10.646], [0.91, 6.389, 7.685], [9.335, 6.053, 12.85], [5.969, 0.001, 11.575], [0.956, 6.766, 6.086], [1.424, 7.101, 11.618], [6.154, 0.969, 7.951], [7.594, 1.298, 5.783], [10.492, 2.656, 8.495], [0.578, 3.699, 7.4], [5.969, 8.737, 8.666], [4.879, 2.718, 10.906], [1.607, 7.353, 10.034], [1.45, 10.29, 10.673], [9.18, 1.547, 6.121], [5.041, 10.224, 10.327], [6.654, 5.392, 6.376], [1.101, 3.749, 11.77], [1.174, 9.513, 19.931], [1.204, 1.643, 8.873], [6.879, 3.845, 17.311], [6.495, 4.016, 13.456], [5.505, 1.597, 12.02], [9.641, 2.167, 12.298], [7.882, 5.614, 7.382], [3.874, 9.891, 6.406], [2.011, 6.292, 8.871], [10.374, 6.666, 11.777], [6.371, 6.338, 9.997], [5.508, 2.968, 6.239], [2.471, 5.922, 12.034], [10.183, 0.298, 5.772], [0.75, 9.684, 6.335], [4.953, 0.424, 5.703], [6.993, 7.718, 9.241], [9.308, 1.839, 7.72], [2.408, 4.516, 11.218], [9.602, 0.064, 9.663], [3.692, 3.598, 11.549], [0.666, 5.363, 5.263], [6.073, 1.426, 6.386], [3.725, 6.947, 6.568], [9.153, 5.271, 6.537], [5.13, 4.514, 8.377], [2.217, 4.856, 9.633], [10.052, 3.488, 11.44], [10.303, 4.247, 6.078], [4.221, 5.457, 6.111], [9.886, 3.329, 9.85], [0.687, 0.131, 9.272], [9.766, 9.527, 12.002], [6.326, 4.813, 9.455], [3.804, 10.355, 7.97], [1.093, 0.346, 13.356], [2.442, 7.147, 5.632], [4.506, 8.368, 6.331], [0.769, 9.697, 7.968], [0.193, 8.203, 5.869], [8.729, 9.781, 10.762], [7.523, 0.313, 11.197], [7.91, 7.113, 8.032], [4.909, 0.551, 8.92], [1.663, 8.439, 12.484], [7.689, 4.542, 8.603], [4.382, 1.973, 9.585], [3.37, 6.848, 8.165], [7.998, 6.937, 13.097], [9.002, 4.577, 12.123], [0.871, 9.805, 12.116], [0.811, 6.374, 24.362], [0.802, 2.371, 22.794], [0.81, 4.897, 22.978], [4.309, 1.12, 24.374], [5.738, 9.088, 21.144], [4.296, 0.18, 20.69], [2.56, 5.223, 24.794], [0.952, 2.283, 20.598], [6.325, 1.719, 15.002], [7.716, 4.59, 19.738], [6.058, 3.783, 23.268], [6.06, -0.029, 24.801], [0.807, 1.116, 24.374], [7.806, 10.15, 22.98], [4.897, 9.926, 18.956], [4.257, 2.952, 18.316], [5.591, 1.615, 20.26], [5.906, 7.51, 18.974], [5.586, 2.392, 16.802], [4.289, 3.34, 20.303], [7.809, 6.372, 24.365], [4.305, 7.62, 22.787], [0.809, 10.152, 22.973], [9.043, 4.286, 18.107], [2.557, 2.413, 24.748], [7.804, 2.373, 22.788], [9.118, 0.621, 16.097], [9.698, 7.524, 18.321], [6.061, 7.663, 24.742], [7.808, 1.121, 24.372], [4.31, 10.148, 22.985], [2.559, 3.781, 23.272], [8.158, 6.244, 17.757], [0.271, 0.333, 20.396], [2.931, 1.616, 20.486], [9.602, 3.146, 21.125], [6.058, 9.034, 23.27], [9.558, 9.037, 23.258], [6.143, 5.638, 18.083], [10.168, 0.712, 17.929], [7.047, 8.943, 15.171], [4.309, 6.367, 24.369], [2.552, 7.666, 24.739], [9.551, 2.417, 24.75], [7.804, 7.622, 22.78], [0.899, 6.058, 20.902], [2.742, 6.666, 20.813], [9.56, 5.228, 24.792], [4.308, 4.896, 22.979], [4.76, 5.25, 19.54], [9.559, 7.668, 24.729], [4.642, 7.068, 20.658], [4.305, 2.369, 22.789], [2.557, 9.034, 23.264], [5.896, 9.353, 12.688], [10.15, 5.853, 14.227], [9.63, 6.01, 21.814], [8.239, 7.887, 19.995], [7.886, 6.189, 21.039], [9.56, -0.027, 24.79], [6.059, 5.221, 24.793], [2.244, 3.962, 21.038], [2.072, 4.578, 17.254], [7.682, 2.507, 20.531], [2.554, -0.029, 24.793], [7.784, 0.363, 20.154], [7.808, 4.9, 22.977], [0.811, 7.622, 22.776], [6.056, 2.414, 24.743], [9.557, 3.785, 23.273], [6.085, 3.641, 21.258], [0.285, 7.137, 16.72], [3.589, 1.422, 16.399], [0.893, 1.265, 16.344], [6.038, 6.254, 21.657], [0.93, 2.38, 18.606], [2.55, 9.436, 20.862], [1.14, 9.821, 18.336], [8.879, 9.406, 18.051], [6.891, 9.416, 19.197], [8.046, 8.392, 10.339], [6.59, 0.6, 17.227], [4.226, 5.611, 15.19], [0.45, 8.027, 20.024], [1.357, 3.048, 14.714], [4.937, 6.234, 16.698], [-0.035, 1.696, 14.468], [8.797, 2.29, 18.667], [10.185, 4.372, 16.546], [8.972, 3.048, 14.662], [6.553, 7.915, 13.707], [2.478, 5.926, 15.079], [10.334, 5.598, 19.197], [7.395, 0.183, 15.605], [7.439, 2.516, 13.289], [2.468, 2.857, 16.805], [8.224, 0.78, 13.762], [5.28, 6.735, 14.063], [4.375, 3.78, 15.678], [0.691, 5.71, 15.72]]}, "run_times": ["melt and quench of 2 cells with the learned potential PET-MAD, 64 runs (172 atoms): 2,239 to 7,518 s each on 4 vCPUs (AMD EPYC, Intel Xeon).", "r²SCAN relaxation, 127 runs (172 atoms): 419 to 7,161 s each on 16 vCPUs (AMD EPYC, Intel Xeon).", "HSE06 single point, 3 runs (172 atoms): 728 to 854 s each on 16 vCPUs (AMD EPYC)."]}